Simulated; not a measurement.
{"material": "HfO2 with Al on 12.5% of the cation sites and compensating vacancies on 3.12% of the O sites, with the dopants in quasi-random arrangement 2, stress-free", "series": ["HfO2 with 4 Al on cation sites and 2 anion vacancies, in a cell of 32 formula units, stress-free: the dopants' arrangement changes", "HfO2 with 2n Al on cation sites and n anion vacancies, in a cell of 32 formula units, with the dopants in quasi-random arrangement 2, stress-free: the number n changes", "HfO2 with 4 X on cation sites and 2 anion vacancies, in a cell of 32 formula units, with the dopants in quasi-random arrangement 2, stress-free: the element X changes"], "method": "Plane-wave PAW DFT in our DFT code, with static nuclei, in a neutral periodic cell of 32 formula units, Hf28Al4O62. Structures were searched with the learned potential PET-MAD, which also proposed the steps, and relaxed on r²SCAN+rVV10's forces at the k-point (¼, ¼, ¼). Values in r²SCAN, PBEsol and LDA are each relaxed again in that functional, on its own lattice, and HSE06's are single points on the r²SCAN+rVV10 structures. Energies, gaps and charges are taken on four k-points that include Γ, after a search for lower electronic states, which also tries spin in the main method, and in the others if the gap is narrow. A gap is between the last filled and the first empty level there, a defect's included. The smooth cutoff is centred at 570 eV, or 510 eV in HSE06. The cell's edges are free and its angles held. The polar phase's long axis is a, its polar and spacer layers alternate along b, and its polar axis is c. Space groups are those of the pure oxides. The starting state was tested for a plateau by relaxing its atoms further, towards 0.001 eV/Å, and then its cell if they moved, and any fall of over 0.5 meV per formula unit was kept. The reversed states and any minimum on a route weren't tested so. The cations are in one fixed quasi-random arrangement. Coordinations are Hoppe's effective ones, with their weighted bond lengths. The dopants' and vacancies' sites aren't searched again in the reversed state, so it can differ in energy. Uniform reversal is a climbing elastic band on which the rows of anions along c are held in step, as is the ions' net shift along a and b. The atoms are otherwise free. A barrier is its top over the starting state. That top wasn't tested for a second unstable direction, so a lower way may lie beside it. The polarisation is half the charge that a reversal moves along c, by Berry phases. Those phases, and the images' and the reversed state's energies, are at (¼, ¼, ¼). The steepest slope is the field along c at which the band's own path would run downhill throughout. Nothing is relaxed in a field, so it only estimates the intrinsic coercive field. Real films switch by nuclei and moving walls, at lower fields. The free path holds no atoms, and its barrier depends on the cell's size. It was searched with PET-MAD, on which its way between the saddles rests. The other methods have only the saddle that is highest in the main one.", "known_errors": ["The checks against measurements give mean differences, for r²SCAN+rVV10 unless another method is named. Our marks were set beforehand. A value's is in brackets, and changes between compositions or stresses have to be within 50% of their size, with 80% going the right way.", "The polarisation by the tetragonal route, against spontaneous ones inferred from Y-doped HfO2 films: 12% off on 3 values (mark 20%). This met our marks.", "That polarisation, against √3 times the remanent one of (111) HfO2 films with Ce, Y or Zr: 2.1 times as large on 5 values (mark 20%); the changes are 46% off; 2 of 2 go the right way. This missed our marks. A remanent value counts only the part of a film that is polar and switches.", "The steepest slope of a uniform reversal's energy against its polarisation, on the route where it's least, against the coercive fields along c of (111) HfO2 films with Ce, Y or Zr: 7.7 times as large on 5 values (mark 50%). This missed our marks. Films switch by nuclei and moving walls.", "Barriers have no measured values. Other dopants weren't checked, nor the effects of vacancies or strain.", "VASP's r²SCAN+rVV10 differs by 4% on 22 barriers (of 74 meV per formula unit on average).", "In undoped crystals, on 24 barriers (of 106 meV per formula unit on average), the differences from the RPA are 5% for r²SCAN+rVV10, 7% for r²SCAN, 5% for PBEsol, 9% for LDA and 12% for HSE06.", "The free path is searched twice, the second time harder, and the lower sound one is kept. ", "Our DFT code warns that the Berry phases' mesh is coarse, but 2×2×4 k-points changed 15 polarisations by 0.3% at most.", "Another quasi-random arrangement of the dopants changed 48 uniform barriers by 11% on average, and 37 meV per formula unit at most."], "starting_state": {"r²SCAN+rVV10": {"a_b_c_A": [5.205, 4.984, 5.029], "volume_per_cation_site_A3": 32.61, "by_element": {"Al": {"coordination": 4.6, "bond_A": 1.862, "bader_charge_e": 2.59}, "Hf": {"coordination": 6.5, "bond_A": 2.119, "bader_charge_e": 2.73}, "O": {"coordination": 3.1, "bond_A": 2.079, "bader_charge_e": -1.4}}, "mean_anion_shifts_from_fluorite_A": {"tetragonal_along_a": 0.362, "polar_along_c": 0.217, "antipolar_along_c": 0.275}}, "gap_eV": {"r²SCAN+rVV10": 4.41, "HSE06": 5.58}}, "uniform_reversal": {"by the tetragonal structure": {"motion": "The threefold oxygens go back through their fluorite sites, and the same layers end polar.", "no_band_to_a_reversed_state": "In r²SCAN+rVV10 the reversed state relaxed to a structure nearer to the tetragonal phase. It ended 0.34 Å rms from the pure tetragonal phase, with 3 atoms over 0.7 Å from its sites, and 18% of the way to the polar phase.", "r²SCAN+rVV10": {"tetragonal_minimum": "a distorted one, in which only 38% of the Hf and Zr that could have eight bonds keep them", "anions'_mean_travel_against_the_cations_A": 0.244, "effective_charge_of_an_anion_over_that_travel_e": -1.97, "images": {"charge_switched_uC_per_cm2": [0.0, 5.5, 12.6, 22.0, 29.7, 38.3, 45.6], "energy_meV_per_formula_unit": [0.0, 8.0, 23.4, 31.5, 26.4, 12.5, 3.3], "largest_force_left_eV_per_A": 0.03}}, "top": {"r²SCAN+rVV10": {"a_b_c_A": [5.173, 5.022, 5.028], "volume_per_cation_site_A3": 32.66, "by_element": {"Al": {"coordination": 4.5, "bond_A": 1.86, "bader_charge_e": 2.59}, "Hf": {"coordination": 6.2, "bond_A": 2.113, "bader_charge_e": 2.73}, "O": {"coordination": 3.0, "bond_A": 2.07, "bader_charge_e": -1.4}}, "mean_anion_shifts_from_fluorite_A": {"tetragonal_along_a": 0.323, "polar_along_c": 0.095, "antipolar_along_c": 0.127}}, "gap_eV": {"r²SCAN+rVV10": 4.55, "HSE06": 5.76}}}, "with the layers changing roles": {"motion": "The spacer layers turn polar as the polar ones turn into spacers. Halfway is the Pbcn structure, or the tetragonal one where the antipolar shift vanishes.", "no_band_to_a_reversed_state": "In r²SCAN+rVV10 the reversed state distorted past our own limits for counting it as that phase, or changed its variant. It ended 0.27 Å rms from the pure polar phase, with 5 atoms over 0.7 Å from its sites, and 23% of the way to the monoclinic phase."}, "across the cation planes": {"motion": "The threefold oxygens go on through a plane of cations, by the Pbcm structure. That moves charge the opposite way to the other two routes.", "barrier_meV_per_formula_unit": {"r²SCAN+rVV10": 168.8, "r²SCAN": 181.4, "PBEsol": 164.8, "LDA": 159.1, "HSE06": 195.0}, "polarisation_uC_per_cm2": {"r²SCAN+rVV10": 77.7, "r²SCAN": 79.1, "PBEsol": 76.8, "LDA": 76.3}, "steepest_slope_as_a_field_there_and_back_MV_per_cm": {"r²SCAN+rVV10": [16.4, 16.3], "r²SCAN": [17.4, 17.4], "PBEsol": [16.8, 15.9], "LDA": [16.9, 16.5]}, "reversed_state's_energy_meV_per_formula_unit": {"r²SCAN+rVV10": 28.5, "r²SCAN": 25.5, "PBEsol": 27.6, "LDA": 31.1}, "r²SCAN+rVV10": {"anions'_mean_travel_against_the_cations_A": 0.807, "effective_charge_of_an_anion_over_that_travel_e": -2.02, "images": {"charge_switched_uC_per_cm2": [0.0, 7.1, 17.1, 29.5, 44.6, 61.7, 79.1, 97.8, 113.6, 127.4, 138.5, 148.0, 155.4], "energy_meV_per_formula_unit": [0.0, 9.6, 35.7, 70.4, 119.8, 157.9, 168.7, 159.9, 140.5, 102.8, 66.9, 38.8, 28.5], "largest_force_left_eV_per_A": 0.04}}, "top": {"r²SCAN+rVV10": {"a_b_c_A": [5.225, 4.939, 4.938], "volume_per_cation_site_A3": 31.86, "by_element": {"Al": {"coordination": 4.5, "bond_A": 1.861, "bader_charge_e": 2.58}, "Hf": {"coordination": 6.2, "bond_A": 2.114, "bader_charge_e": 2.71}, "O": {"coordination": 3.0, "bond_A": 2.064, "bader_charge_e": -1.39}}, "mean_anion_shifts_from_fluorite_A": {"tetragonal_along_a": 0.374, "polar_along_c": 0.611, "antipolar_along_c": 0.636}}, "gap_eV": {"r²SCAN+rVV10": 4.05, "HSE06": 5.22}}}}, "lowest_free_path_found": {"search": "PET-MAD relaxed 2 paths, towards 1 reversed state. The one that was kept, by its r²SCAN+rVV10 top, began as the route across the cation planes, taken by single rows of oxygen. It has 9 high summits in PET-MAD, of which r²SCAN+rVV10 refined 1.", "barrier_meV_per_formula_unit": {"r²SCAN+rVV10": 86.9, "r²SCAN": 86.4, "PBEsol": 82.7, "LDA": 86.7, "HSE06": 88.8}, "r²SCAN+rVV10": {"barrier_eV_per_cell": 2.78, "barrier_over_the_lowest_uniform_one": 0.51, "rows_of_oxygen_at_the_top": {"under a fifth of the way": 0, "on their way": 3, "over four fifths of the way": 5}}, "top": {"r²SCAN+rVV10": {"a_b_c_A": [5.23, 4.952, 5.05], "volume_per_cation_site_A3": 32.7, "by_element": {"Al": {"coordination": 4.4, "bond_A": 1.831, "bader_charge_e": 2.58}, "Hf": {"coordination": 6.5, "bond_A": 2.119, "bader_charge_e": 2.72}, "O": {"coordination": 3.1, "bond_A": 2.071, "bader_charge_e": -1.39}}, "mean_anion_shifts_from_fluorite_A": {"tetragonal_along_a": 0.276, "polar_along_c": 0.852, "antipolar_along_c": 0.843}}, "gap_eV": {"r²SCAN+rVV10": 4.53, "HSE06": 5.65}}}, "changes": {"from": "HfO2 with Al on 12.5% of the cation sites and compensating vacancies on 3.12% of the O sites, stress-free", "the barrier to uniform reversal across the cation planes, in meV per formula unit": {"r²SCAN+rVV10": -9.4, "r²SCAN": -15.6, "PBEsol": -8.7, "LDA": -2.4, "HSE06": -20.0, "methods_agree_on_the_sign": "yes", "note": "In the other case a lower cell wasn't counted."}, "the barrier on the lowest free path found, in meV per formula unit": {"r²SCAN+rVV10": 14.4, "r²SCAN": 6.3, "PBEsol": 13.5, "HSE06": 1.8, "methods_agree_on_the_sign": "too close to tell among these, but there is no value in LDA", "note": "In the other case a lower cell wasn't counted. Its record lists a further doubt on this."}, "the polarisation that reverses across the cation planes, in μC/cm²": {"r²SCAN+rVV10": -5.5, "r²SCAN": -6.7, "PBEsol": -5.8, "LDA": -5.4, "methods_agree_on_the_sign": "yes", "note": "In the other case a lower cell wasn't counted."}}, "r²SCAN+rVV10_structure_at_the_top_across_the_cation_planes": {"cell_A": [[10.449, 0.0, 0.0], [0.0, 9.879, 0.0], [0.0, 0.0, 9.877]], "fractional_positions": {"Al": "0.9812 0.0163 0.9936; 0.9777 0.2655 0.3023; 0.2357 0.9806 0.6592; 0.2200 0.5013 0.2367", "Hf": "0.0146 0.0060 0.4757; 0.9733 0.2469 0.7180; 0.0176 0.5097 0.9597; 0.0203 0.5119 0.4754; 0.9913 0.7362 0.2172; 0.9904 0.7481 0.7153; 0.2255 0.0191 0.2218; 0.2772 0.2391 0.9651; 0.2645 0.2367 0.4857; 0.2321 0.5019 0.7185; 0.2737 0.7162 0.9790; 0.2668 0.7310 0.4655; 0.5167 0.0131 0.9686; 0.5145 0.0109 0.4567; 0.4772 0.2463 0.2114; 0.4860 0.2332 0.7165; 0.5253 0.5094 0.9758; 0.5116 0.5135 0.4682; 0.4814 0.7407 0.2205; 0.4820 0.7414 0.7270; 0.7382 0.0147 0.2265; 0.7372 0.0098 0.7310; 0.7734 0.2347 0.9739; 0.7576 0.2399 0.4747; 0.7396 0.5095 0.2267; 0.7330 0.5173 0.7270; 0.7745 0.7453 0.9817; 0.7636 0.7367 0.4753", "O": "0.1382 0.0847 0.0285; 0.1200 0.1622 0.3454; 0.1294 0.1489 0.6155; 0.0612 0.4192 0.2653; 0.2006 0.4269 0.4971; 0.0461 0.4358 0.7058; 0.1917 0.4175 0.9251; 0.1348 0.6202 0.1022; 0.1270 0.6483 0.3453; 0.1274 0.6558 0.5949; 0.1263 0.6567 0.8470; 0.0531 0.9254 0.2549; 0.2023 0.9289 0.4767; 0.0727 0.9278 0.7041; 0.3739 0.0987 0.0975; 0.3682 0.1129 0.3442; 0.3734 0.0860 0.5958; 0.3786 0.1063 0.8478; 0.2965 0.3401 0.1999; 0.4446 0.3253 0.4910; 0.3049 0.3148 0.7244; 0.4503 0.3233 0.9881; 0.3819 0.5971 0.0943; 0.3654 0.5919 0.3381; 0.3753 0.6039 0.5959; 0.3771 0.5983 0.8468; 0.2954 0.8313 0.2096; 0.4438 0.8229 0.4590; 0.3098 0.8358 0.7287; 0.4337 0.8318 0.9845; 0.6264 0.1523 0.0989; 0.6197 0.1610 0.3458; 0.6227 0.1402 0.5959; 0.6315 0.1578 0.8485; 0.5585 0.4294 0.2162; 0.6923 0.4311 0.4672; 0.5547 0.4255 0.7360; 0.7066 0.4260 0.9800; 0.6287 0.6572 0.0982; 0.6230 0.6536 0.3461; 0.6215 0.6519 0.5992; 0.6280 0.6567 0.8524; 0.5529 0.9307 0.2290; 0.6961 0.9265 0.4587; 0.5579 0.9259 0.7415; 0.7004 0.9311 0.9668; 0.8730 0.1032 0.0999; 0.8769 0.1078 0.3523; 0.8712 0.0994 0.5996; 0.8932 0.0924 0.8497; 0.8207 0.3302 0.2525; 0.9461 0.3200 0.4892; 0.7963 0.3241 0.7183; 0.9532 0.3211 0.9383; 0.8829 0.5943 0.0986; 0.8762 0.6106 0.3492; 0.8722 0.5990 0.5993; 0.8773 0.6105 0.8502; 0.8088 0.8267 0.2050; 0.9427 0.8236 0.4888; 0.8083 0.8266 0.7242; 0.9656 0.8377 0.9909"}}, "run_times": ["tighter r²SCAN+rVV10 relaxations of the phases in our DFT code, 5 runs (94 atoms): 71 to 319 s each on 8 vCPUs (AMD EPYC, Intel Xeon).", "one route's r²SCAN+rVV10 relaxations and elastic bands in our DFT code, with starts and steps from PET-MAD, 3 runs (94 atoms): 195 to 1,221 s each on 8 vCPUs (AMD EPYC, Intel Xeon).", "a search for paths with PET-MAD, and its r²SCAN+rVV10 saddles in our DFT code, 2 runs (94 atoms): 750 to 1,041 s each on 16 vCPUs (Intel Xeon).", "r²SCAN+rVV10 single points in our DFT code, with a search for lower electronic states and Bader charges (94 atoms): 3,941 s on 8 vCPUs (Intel Xeon).", "the phases, bands and saddle relaxed again in r²SCAN, in our DFT code, with steps from PET-MAD (94 atoms): 1,670 s on 8 vCPUs (Intel Xeon).", "tighter r²SCAN relaxations of the phases in our DFT code (94 atoms): 607 s on 8 vCPUs (Intel Xeon).", "r²SCAN single points in our DFT code, with a search for lower electronic states (94 atoms): 680 s on 8 vCPUs (Intel Xeon).", "the phases, bands and saddle relaxed again in PBEsol, in our DFT code, with steps from PET-MAD (94 atoms): 913 s on 8 vCPUs (Intel Xeon).", "tighter PBEsol relaxations of the phases in our DFT code (94 atoms): 355 s on 8 vCPUs (Intel Xeon).", "PBEsol single points in our DFT code, with a search for lower electronic states (94 atoms): 236 s on 8 vCPUs (Intel Xeon).", "the phases, bands and saddle relaxed again in LDA, in our DFT code, with steps from PET-MAD (94 atoms): 1,967 s on 8 vCPUs (Intel Xeon).", "tighter LDA relaxations of the phases in our DFT code (94 atoms): 331 s on 8 vCPUs (Intel Xeon).", "LDA single points in our DFT code, with a search for lower electronic states (94 atoms): 272 s on 8 vCPUs (Intel Xeon).", "HSE06 single points in our DFT code, with a search for lower electronic states (94 atoms): 3,171 s on 16 vCPUs (Intel Xeon).", "r²SCAN+rVV10 single points in our DFT code, with a search for lower electronic states and Berry phases (94 atoms): 1,797 s on 8 vCPUs (Intel Xeon).", "r²SCAN single points in our DFT code, with a search for lower electronic states and Berry phases (94 atoms): 1,204 s on 8 vCPUs (Intel Xeon).", "PBEsol single points in our DFT code, with a search for lower electronic states and Berry phases (94 atoms): 510 s on 8 vCPUs (Intel Xeon).", "LDA single points in our DFT code, with a search for lower electronic states and Berry phases (94 atoms): 262 s on 8 vCPUs (Intel Xeon)."]}